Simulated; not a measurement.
{"formula": "LiCoTiSe3", "space_group": "P2_1/m", "property": "band gap", "method": {"name": "HSE06, without phonons or spin–orbit coupling", "program": "dft", "known_error": "In our tests on 44 magnetic insulators of 3d metals, HSE06 missed the measured gap, mostly an edge of absorption, by 0.7 eV on average, and was usually too wide."}, "notes": ["Whether the gap is direct is judged in the zone of the magnetic cell, which is twice as large as the crystal's primitive cell and folds its bands.", "HSE06 can open a false gap in a magnetic chalcogenide, pnictide or intermetallic compound of V, Cr, Fe, Co or Ni that is really a metal, or make a real gap far too wide: in one of our tests three times the measured one.", "The remaining notes are on the crystal's structure and ground state.", "r²SCAN's large moments can open a gap in a chalcogenide or pnictide of Fe, Co or Ni that is really a metal, as FeSe is, though a real gap may also be over twice as wide.", "r²SCAN can choose the wrong magnetic order, or give one to a crystal that really has none.", "r²SCAN puts the magnetic metals Cr, Fe and Co too low in energy beside many of their compounds, so this crystal's energy above the hull may be too high."], "caution": "The crystal's structure or ground state is in some doubt; see the notes after the results.", "values": {"band_gap_eV": 0.8, "gap_type": "indirect", "least_direct_gap_eV": 0.85}, "structure": {"cell": {"a": 7.515, "b": 3.65, "c": 9.734, "beta": 110.46}, "sites": [["Li", "2e", 0.2083, 0.25, 0.1539], ["Co", "2e", 0.0729, 0.25, 0.6075], ["Ti", "2e", 0.7015, 0.25, 0.1722], ["Se", "2e", 0.063, 0.25, 0.847], ["Se", "2e", 0.562, 0.25, 0.8749], ["Se", "2e", 0.7456, 0.25, 0.4387]], "relaxed_in": "r²SCAN", "starting_structure": "a calculated one from the Alexandria database"}, "ground_state": {"method": "r²SCAN", "program": "dft", "energy_above_hull_meV_per_atom": 35, "band_gap_eV": 0.25, "magnetic_order": "antiferromagnetic"}, "notes_on_the_results": {"notes": ["The remaining notes are on the crystal's structure and ground state.", "The crystal's relaxation moved far from the starting structure."]}, "run_times": {"this_property": ["HSE06 single point with band energies, 3 runs (24 atoms, 18 k-points, spin-polarised): from 1.9 min (bands at 7 k-points) to 2.9 min (bands at 10 k-points) on 32 vCPUs (Intel Xeon), summing to 7.3 min.", "PBEsol+U single point, 6 runs (24 atoms, 6 k-points, spin-polarised): 23 to 41 s each on 4 vCPUs (Intel Xeon), summing to 3.3 min.", "PBEsol+U search for the lowest filling of the orbitals (24 atoms, 6 k-points, spin-polarised, light settings): 15 min on 4 vCPUs (Intel Xeon).", "Together these used 5.1 vCPU-hours."]}}